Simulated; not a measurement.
{"formula": "Ba4Ag", "space_group": "P4/nbm", "property": "magnetic ground state among collinear orders", "method": {"name": "r²SCAN", "program": "dft", "known_error": "On metals with no moment on V to Ni or in an f shell in our tests, it told rightly whether a magnet has a net moment or is an antiferromagnet in 4 of 7, gave moments to 7 of 18 that have no magnetic order, and made weak magnets' moments several times too large. Its competing phases and elements may have used any of our builds. Put on one zero, their energies agreed within 0.13 meV per atom in nine of ten, but about one magnetic run in fifty ended in another state."}, "notes": ["The moments are spins alone, and a site's is that within a sphere whose radius is about 0.4 of its atom's shortest bond.", "Another structure of this formula, one from Alexandria in space group I4/m, lies 43 meV per atom below the crystal."], "caution": "Some of these results are doubtful; see the notes after them.", "structure": {"origin_choice": 2, "cell": {"a": 8.4, "c": 7.662}, "sites": [["Ba", "8m", 0.0713, 0.9287, 0.2439], ["Ag", "2a", 0.25, 0.25, 0]], "relaxed_in": "r²SCAN", "starting_structure": "a calculated one, made by putting other elements into a structure from the Materials Project or the Crystallography Open Database and relaxing it with the learned potential PET-OMat"}, "values": {"magnetic_order": "antiferromagnetic", "kind_of_order_is_decided_in_this_method": true, "net_moment_μB_per_formula_unit": 0.0, "site_moments_μB": {"Ba": [0.08, -0.08]}}, "ground_state": {"method": "r²SCAN", "program": "dft", "energy_above_hull_meV_per_atom": 58}, "notes_on_the_results": {"notes": ["By their coarse meshes of k-points, the list's energies can be several meV off.", "Spins are parallel out to 4.10 Å, and opposed in all of the Ba–Ba pairs at 4.25 Å and in none at 4.28 Å. The spins form (100) layers 1.2 to 3.0 Å apart, two up and two down. Only some starts reach its moments, and DFT often gives such a metal moments that the real one lacks, so this one's may not be real.", "This is the lowest state found from eight collinear starts. The list's distances and energies, per Ba, are from rougher runs with fewer k-points, on the structure relaxed from parallel spins. With the two compared states relaxed and with the full k-points, this state lies 17.7 meV per Ba below the state that is the list's zero. Most of the moment lies outside the spheres of the atoms that count as magnetic, so these energies aren't couplings between those atoms' spins.", "In its magnetic order, a distortion strains the crystal by up to 1.5% and shifts atoms by up to 0.09 Å, which is averaged out in the structure that is given."]}}